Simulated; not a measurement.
{"formula": "Na2Te", "space_group": "Fm-3m", "property": "relaxed structure and ground state", "method": {"name": "LDA", "program": "dft", "in_general": "The crystal is relaxed with density functional theory in a plane-wave PAW code, using LDA, the local density approximation, with spin. DFT starts from a learned potential's guess (PET-MAD or PET-OMat) where that lies near the starting structure, and from the starting structure too where the guess goes far. A few collinear magnetic orders are tried wherever a moment survives, and the relaxation keeps the starting symmetry unless such an order lowers it. All this is at 0 K, for perfectly ordered crystals, without zero-point energy, spin–orbit coupling, a Hubbard U or long-range dispersion forces.", "caveats": ["Spin–orbit coupling, which is left out, may narrow this gap. In our tests on 257 tellurides, pooled over methods from PBE and r²SCAN to hybrids and G₀W₀, it took 0.2 eV off the gap in the median, and up to 0.6.", "Its PAW files were made for PBE, and in tests two programs' LDA formation energies typically differed by 0.01 eV per atom, and by 0.02 in oxides."]}, "structure": {"cell": {"a": 7.112}, "sites": [["Na", "8c", 0.25, 0.25, 0.25], ["Te", "4a", 0, 0, 0]], "relaxed_in": "LDA", "starting_structure": "a measured one from the Crystallography Open Database", "before_relaxation": {"space_group": "Fm-3m", "cell": {"a": 7.331}, "sites": [["Na", "8c", 0.25, 0.25, 0.25], ["Te", "4a", 0, 0, 0]]}}, "values": {"volume_Å3_per_atom": 29.98, "density_g_per_cm3": 3.2, "formation_energy_eV_per_atom": -0.928, "band_gap_eV": 2.06, "least_direct_gap_eV": 2.06, "magnetic_order": "none"}, "measured": ["Measured at an unlisted temperature: a = 7.331 Å (Klemm et al., Zeitschrift für anorganische und allgemeine Chemie 241, 281, 1939; COD 1538741). Cells that old were often given in kX units, and so may be 0.2% too short. The relaxed volume is 8.7% smaller."], "notes_on_the_results": {"notes": ["Relaxed Na₂Te: space group Fm-3m, 3 atoms in the primitive cell, 29.98 Å³ per atom, 3.20 g/cm³", "Neighbours: Na has 4 Te at 3.08 Å [NaTe₄ tetrahedron]. Te has 8 Na at 3.08 Å [TeNa₈ cube]. The shortest Na–Na distance is 3.56 Å.", "Formation energy: −0.928 eV per atom, from bcc Na (space group Im-3m) and trigonal Te (space group P3_121).", "Magnetism: no moments survive from a start with parallel spins.", "Band gap (LDA): 2.06 eV, direct, at Γ. Spin–orbit coupling, which is left out, may narrow this gap. In our tests on 257 tellurides, pooled over methods from PBE and r²SCAN to hybrids and G₀W₀, it took 0.2 eV off the gap in the median, and up to 0.6."]}, "run_times": {"this_calculation": ["The learned potential PET-MAD, first guess at the structure, which DFT may not use (3 atoms): 10 s on 4 vCPUs (AMD EPYC).", "LDA single point, 2 runs (3 atoms): 1 s (5×5×5 k-mesh, spin-polarised) and 2 s (432 k-points) on 4 vCPUs (AMD EPYC).", "LDA relaxation (3 atoms, 5×5×5 k-mesh, 4 steps): 2 s on 4 vCPUs (AMD EPYC).", "LDA single point with band energies, 4 runs (3 atoms, 5×5×5 k-mesh): from 1 s (bands at 29 k-points) to 1 s (bands at 11 k-points) on 4 vCPUs (AMD EPYC), summing to 4 s.", "Together these used 76 vCPU-seconds."]}}